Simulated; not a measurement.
{"formula": "InAl3Te4", "space_group": "P6_3mc", "property": "infrared spectrum", "method": {"name": "r²SCAN+rVV10, from the harmonic vibrations at Γ and the Born charges, with the response to a field in r²SCAN", "program": "dft", "known_error": "In our tests of r²SCAN on 200 measured infrared and Raman lines of 41 crystals, half of the frequencies were within 1.6% and nine in ten within 7%, soft ones worst, but no intensity was compared with a measurement."}, "notes": ["By symmetry, the optical modes are 8E2, seen in Raman spectra alone; 7A1 + 7E1, seen in both Raman and infrared spectra; and 8B1, seen in neither.", "Only a few kinds of bond are examined in naming a mode's motion, so it may also stretch others.", "The lines are at their harmonic, transverse frequencies. Stability away from Γ wasn't calculated. Intensities are areas, averaged over directions and for a mole of the formula as it's written. A relative one has the largest as 100, and is null where symmetry forbids the line. Brackets give the direction of the field that is absorbed. Only the main shares of the kinetic energy are given.", "The values leave out spin–orbit coupling.", "The remaining notes are on the crystal's structure and ground state.", "Without spin–orbit coupling, a narrow gap in r²SCAN+rVV10 of a compound of Sb, Te, Hg or Tl can be too wide as well as too narrow."], "caution": "Some of these results are doubtful; see the notes after them.", "structure": {"cell": {"a": 4.131, "c": 34.981}, "sites": [["In", "2a", 0, 0, 0], ["Al", "2a", 0, 0, 0.0758], ["Al", "2b", "1/3", "2/3", 0.2494], ["Al", "2b", "1/3", "2/3", 0.3227], ["Te", "2a", 0, 0, 0.2138], ["Te", "2a", 0, 0, 0.3581], ["Te", "2b", "1/3", "2/3", 0.1113], ["Te", "2b", "1/3", "2/3", 0.9576]], "relaxed_in": "r²SCAN+rVV10", "starting_structure": "a calculated one, made by putting other elements into a structure from the Materials Project or the Crystallography Open Database and relaxing it with the learned potential PET-OMat"}, "values": {"infrared_active_lines": 14, "strongest_line_cm-1": 255, "its_intensity_km_per_mol": 444, "total_intensity_km_per_mol": 1324, "highest_polar_longitudinal_frequency_cm-1": 433, "lines": [{"frequency_cm-1": 11, "symmetry": "E2", "relative_intensity": null, "raman_active": true, "kinetic_energy": "Te 65%, In 27%"}, {"frequency_cm-1": 13, "symmetry": "E2", "relative_intensity": null, "raman_active": true, "kinetic_energy": "Te 81%, Al 17%"}, {"frequency_cm-1": 18, "symmetry": "E1 (⊥ c)", "relative_intensity": 0, "raman_active": true, "kinetic_energy": "Te 74%"}, {"frequency_cm-1": 21, "symmetry": "B1", "relative_intensity": null, "raman_active": false, "kinetic_energy": "Te 64%, In 29%"}, {"frequency_cm-1": 24, "symmetry": "B1", "relative_intensity": null, "raman_active": false, "kinetic_energy": "Te 83%, Al 17%"}, {"frequency_cm-1": 33, "symmetry": "A1 (∥ c)", "relative_intensity": 0, "raman_active": true, "kinetic_energy": "Te 74%"}, {"frequency_cm-1": 42, "symmetry": "E1 (⊥ c)", "relative_intensity": 0, "raman_active": true, "kinetic_energy": "Te 72%, In 18%"}, {"frequency_cm-1": 42, "symmetry": "E2", "relative_intensity": null, "raman_active": true, "kinetic_energy": "Te 72%, In 18%"}, {"frequency_cm-1": 49, "symmetry": "E2", "relative_intensity": null, "raman_active": true, "kinetic_energy": "Te 85%"}, {"frequency_cm-1": 50, "symmetry": "E1 (⊥ c)", "relative_intensity": 0, "raman_active": true, "kinetic_energy": "Te 85%"}, {"frequency_cm-1": 93, "symmetry": "A1 (∥ c)", "relative_intensity": 0, "raman_active": true, "kinetic_energy": "Te 94%"}, {"frequency_cm-1": 95, "symmetry": "B1", "relative_intensity": null, "raman_active": false, "kinetic_energy": "Te 92%"}, {"frequency_cm-1": 98, "symmetry": "B1", "relative_intensity": null, "raman_active": false, "kinetic_energy": "Te 97%"}, {"frequency_cm-1": 99, "symmetry": "A1 (∥ c)", "relative_intensity": 0, "raman_active": true, "kinetic_energy": "Te 96%"}, {"frequency_cm-1": 147, "symmetry": "E1 (⊥ c)", "relative_intensity": 32, "raman_active": true, "kinetic_energy": "In 52%, Te 48%", "motion": "stretches In–Te"}, {"frequency_cm-1": 147, "symmetry": "E2", "relative_intensity": null, "raman_active": true, "kinetic_energy": "In 52%, Te 48%", "motion": "stretches In–Te"}, {"frequency_cm-1": 185, "symmetry": "A1 (∥ c)", "relative_intensity": 5, "raman_active": true, "kinetic_energy": "In 58%, Te 39%", "motion": "stretches In–Te"}, {"frequency_cm-1": 187, "symmetry": "B1", "relative_intensity": null, "raman_active": false, "kinetic_energy": "In 58%, Te 39%", "motion": "stretches In–Te"}, {"frequency_cm-1": 255, "symmetry": "E1 (⊥ c)", "relative_intensity": 100, "raman_active": true, "kinetic_energy": "Al 83%, Te 17%", "motion": "stretches Al–Te"}, {"frequency_cm-1": 255, "symmetry": "E2", "relative_intensity": null, "raman_active": true, "kinetic_energy": "Al 83%, Te 17%", "motion": "stretches Al–Te"}, {"frequency_cm-1": 257, "symmetry": "E2", "relative_intensity": null, "raman_active": true, "kinetic_energy": "Al 84%, Te 16%", "motion": "stretches Al–Te"}, {"frequency_cm-1": 257, "symmetry": "E1 (⊥ c)", "relative_intensity": 90, "raman_active": true, "kinetic_energy": "Al 84%, Te 16%", "motion": "stretches Al–Te"}, {"frequency_cm-1": 259, "symmetry": "E1 (⊥ c)", "relative_intensity": 50, "raman_active": true, "kinetic_energy": "Al 84%, Te 16%", "motion": "stretches Al–Te"}, {"frequency_cm-1": 259, "symmetry": "E2", "relative_intensity": null, "raman_active": true, "kinetic_energy": "Al 84%, Te 16%", "motion": "stretches Al–Te"}, {"frequency_cm-1": 273, "symmetry": "A1 (∥ c)", "relative_intensity": 14, "raman_active": true, "kinetic_energy": "Al 83%, Te 17%", "motion": "stretches Al–Te"}, {"frequency_cm-1": 276, "symmetry": "B1", "relative_intensity": null, "raman_active": false, "kinetic_energy": "Al 83%, Te 17%", "motion": "stretches Al–Te"}, {"frequency_cm-1": 362, "symmetry": "A1 (∥ c)", "relative_intensity": 6, "raman_active": true, "kinetic_energy": "Al 89%", "motion": "stretches Al–Te"}, {"frequency_cm-1": 364, "symmetry": "B1", "relative_intensity": null, "raman_active": false, "kinetic_energy": "Al 89%", "motion": "stretches Al–Te"}, {"frequency_cm-1": 433, "symmetry": "B1", "relative_intensity": null, "raman_active": false, "kinetic_energy": "Al 98%", "motion": "stretches Al–Te"}, {"frequency_cm-1": 433, "symmetry": "A1 (∥ c)", "relative_intensity": 0, "raman_active": true, "kinetic_energy": "Al 98%", "motion": "stretches Al–Te"}]}, "ground_state": {"method": "r²SCAN+rVV10", "program": "dft", "energy_above_hull_meV_per_atom": 15, "magnetic_order": "none"}, "notes_on_the_results": {"notes": ["The second strongest line, at 257 cm⁻¹, is 90% as strong as the strongest, so a small error could make them change places.", "The Born charges, as means over directions and each element's atoms, are 1.67 for In, 1.64 for Al and −1.65 for Te. A line's dipole needn't follow from the mean Born charges, since their principal values run from 0.69 to 2.16 for In, from 0.85 to 2.02 for Al and from −2.16 to −0.75 for Te.", "The lowest vibration at Γ, at 11 cm⁻¹, is too near zero to tell whether the crystal would distort."]}, "run_times": {"this_property": ["r²SCAN+rVV10 finite-difference Γ-point phonons with their ground state (16 atoms, 49 k-points): 2.4 min on 16 vCPUs (Intel Xeon).", "r²SCAN DFPT permittivity and Born charges with their ground state (16 atoms, 49 k-points, 162-point k-mesh for the density and further k-points of its own for the field's response): 1.7 min on 16 vCPUs (Intel Xeon).", "Together these used 65 vCPU-minutes."]}}